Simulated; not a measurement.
{"material": "amorphous Nb₅₃Ba₂₇Si₂₀ oxide", "nominal_atomic_percent": {"Ba": 9.02, "Nb": 17.7, "O": 66.61, "Si": 6.68}, "how_its_cells_were_made": "The learned potential PET-MAD-S 1.6 cooled 6 melts of about 102 atoms (starting temperature 3700 to 4200 K) at 81 to 92 K/ps, with its pressure corrected to DFT's, to 45% of their starting temperature, and then to 300 K in a few ps. VASP, in r²SCAN+rVV10 without spin, then relaxed each glass's atoms and volume at 0 K. Springs kept the hot anions from pairing. So fast a quench leaves more disorder than a real glass has, and the composition may really crystallise or unmix.", "cell": "Number 3 of 6. One cell's values scatter about the glass's.", "atoms_in_the_cell": {"Ba": 9, "Nb": 18, "O": 66, "Si": 6}, "structure": {"method": "A learned potential's quench, last relaxed in r²SCAN+rVV10 by our DFT code.", "cubic_cell_side_angstrom": 11.551, "positions_angstrom": {"Ba": [[5.4, 0.3, 8.52], [11.42, 9.39, 0.75], [11.12, 1.51, 7.03], [8.97, 0.68, 3.42], [4.09, 9.32, 4.31], [7.99, 4.24, 1.71], [1.82, 6.08, 6.44], [3.67, 1.14, 1.48], [6.33, 7.68, 8.33]], "Nb": [[3.59, 9.35, 11.14], [4.27, 4.7, 1.26], [0.93, 5.03, 1.21], [0.71, 9.72, 5.35], [2.38, 2.5, 9.24], [6.32, 7.84, 1.16], [4.69, 4.53, 8.53], [7.49, 0.61, 11.39], [10.75, 4.14, 10.18], [7.88, 3.52, 9.12], [7.67, 10.12, 6.04], [8.15, 3.69, 5.54], [5.56, 1.39, 4.55], [2.64, 6.02, 10.24], [10.39, 9.93, 8.51], [9.66, 7.07, 5.77], [2.07, 3.11, 4.09], [4.9, 5.41, 4.8]], "O": [[4.63, 5.62, 2.91], [0.07, 6.53, 1.47], [6.7, 5.01, 4.8], [11.17, 6.03, 4.84], [5.81, 0.24, 0.27], [10.71, 8.71, 5.11], [8.06, 9.67, 4.12], [4.5, 9.71, 9.63], [8.76, 4.24, 10.68], [4.68, 8.82, 1.12], [4.71, 4.56, 6.69], [5.4, 3.31, 1.27], [10.77, 7.34, 7.45], [2.62, 5.98, 0.75], [2.61, 2.04, 10.9], [6.03, 6.1, 0.8], [7.34, 3.25, 7.23], [4.07, 6.4, 8.85], [4.44, 2.7, 8.91], [6.28, 7.98, 3.17], [1.44, 10.2, 3.4], [2.53, 0.96, 8.02], [8.21, 1.68, 1.13], [6.51, 4.94, 9.09], [10.93, 3.87, 0.5], [6.07, 9.71, 6.79], [0.47, 2.88, 9.3], [7.33, 10.88, 9.69], [5.38, 0.09, 3.34], [9.51, 4.13, 3.87], [9.69, 3.34, 8.61], [2.51, 7.89, 10.74], [2.16, 2.1, 5.78], [8.24, 8.15, 6.44], [0.36, 3.56, 5.26], [2.62, 4.39, 8.71], [8.87, 8.85, 9.39], [1.55, 1.41, 3.16], [1.92, 8.37, 5.38], [2.7, 3.76, 1.98], [4.04, 2.4, 3.96], [10.57, 11.35, 9.51], [11.1, 11.53, 2.07], [11.38, 8.6, 9.67], [2.44, 10.96, 5.83], [6.89, 8.5, 10.98], [1.33, 6.65, 8.84], [0.2, 10.2, 7.2], [9.22, 2.24, 5.61], [0.53, 4.24, 3.02], [7.07, 0.27, 5.5], [2.44, 10.61, 0.16], [1.08, 4.91, 10.73], [9.05, 10.67, 7.21], [7.26, 1.96, 9.91], [10.51, 5.96, 9.68], [8.59, 10.48, 0.2], [4.51, 0.94, 6.18], [4.12, 4.79, 10.78], [4.62, 7.03, 5.5], [2.97, 4.65, 4.66], [11.38, 0.04, 4.72], [9.01, 5.32, 6.28], [8.72, 7.07, 4.05], [7.0, 2.58, 4.17], [8.21, 8.2, 1.74]], "Si": [[0.61, 0.07, 3.27], [11.02, 4.53, 4.27], [2.89, 0.81, 6.4], [11.36, 7.15, 8.95], [7.9, 8.24, 3.35], [7.98, 9.63, 10.47]]}}, "density": {"method": "The volume that VASP's r²SCAN+rVV10 gave after the learned potential's quench.", "known_error": "It was 4% from the measured density (root mean square) in 45 oxide glasses and dense films.", "g_per_cm3": 4.45}, "thermal_conductivity": {"method": "Calculated by the harmonic theory of Allen and Feldman, in r²SCAN+rVV10 without spin, by our plane-wave PAW DFT code. That relaxed the cell's atoms again at its volume, to 0.003 eV/Å, and found its force constants by perturbation theory, at 500 eV and Γ. They were interpolated to 4×4×4 wavevectors, with the long-ranged forces of the Born charges. A mode's diffusivity sums its couplings to the others by the heat flux, and we gave that sum's delta function a Gaussian's standard deviation of 1.1 meV, which is four spacings of the lower half of the modes. The modes have Bose–Einstein statistics, and the structure is frozen at every temperature. Anharmonicity, the long free paths of sound waves, any electrons' heat and a film's interfaces are left out.", "known_error": "It usually reads low, and it failed its check on films. For about 55 bulk oxide glasses at room temperature, it gave a median 0.8 of the measured value, and 0.65 to 1.1 for eight in ten. About a quarter of those were measured as diffusivities, which we multiplied by our own heat capacities. For 19 oxide and nitride films the median was 0.8 too, but that range was 0.5 to 1.6, and it predicted the changes between one laboratory's films no better than assuming none. In–Zn and In–Ga–Zn oxides read 0.45 to 0.75, and no oxide of Hf or Zr could be checked. Other temperatures are nearly unchecked, and the cold values can be much lower still, as Si₃N₄'s was at 100 K.", "at_300_k_w_per_m_k": 0.564, "along_x_y_and_z_at_300_k_w_per_m_k": [0.607, 0.547, 0.539], "by_temperature_w_per_m_k": {"100 K": 0.316, "150 K": 0.411, "200 K": 0.478, "250 K": 0.528, "300 K": 0.564, "400 K": 0.613, "500 K": 0.642, "600 K": 0.66}}, "dielectric_response": {"method": "Perturbation theory in r²SCAN+rVV10 by our DFT code, on a shifted 2×2×2 mesh, with the ions' part from the harmonic modes at Γ. One soft mode can dominate that part in a cell.", "known_error": "These weren't themselves checked against measurements. In 356 oxide cells both constants were a median 2% above those of a method in VASP, whose static constant erred by about 25% against measured oxides. That one was 1.6 to 1.8 times too high for five of nine films with much La or Zr, and only 0.4 to 0.6 of the four highest measured constants, those of Nb₂O₅, SrTa₂O₆, LaLuO₃ and a bismuth borate.", "electronic_dielectric_constant": 3.66, "static_dielectric_constant": 16.0, "mean_born_charges_e": {"Ba": 2.87, "Nb": 5.41, "O": -2.18, "Si": 3.43}}, "run_times": ["r²SCAN+rVV10 relaxation, perturbation theory with a field and Allen–Feldman sums in our DFT code (99 atoms): 614 s on 16 vCPUs (AMD EPYC)."]}